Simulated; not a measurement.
{"formula": "La2Cu2O2TeS", "space_group": "P4mm", "property": "point defect", "of": {"defect": "O vacancy"}, "method": {"name": "HSE06 supercell at one k-point, with the atoms held where r²SCAN left them after a search in PBEsol, and corrected for its size", "program": "VASP 6.6.1, with our DFT code for the band gap and the permittivities, and pydefect 0.10.1 for the correction", "known_error": "Seven anion vacancies' levels were 0.5 eV from measured ones on average."}, "notes": ["Charges from +2 to 0 were calculated, in a supercell of 64 atoms whose images lie 11.5 Å apart. There, at one mean-value k-point, away from Γ, VASP relaxed five defect structures with PBEsol, and then, with r²SCAN, the best at each charge that the defect held. A relaxation stops, often at its first step in the second functional, once it is predicted to gain under 4 meV more in the first or 8 meV in the second, and that gain is counted. One that runs out of steps may have up to 50 meV left. The size correction (after Kumagai and Oba) uses a static permittivity of 17 to 23 by axis.", "The remaining notes are on the crystal's structure and ground state.", "r²SCAN puts Cu's and Ag's filled d levels too high, so such a compound's gap is typically 0.6 to 1.1 eV too narrow, and can close.", "With spin–orbit coupling a gap in r²SCAN is usually too narrow, so it needn't be nearer the real one than the gap without."], "caution": "Some of these results are doubtful; see the notes after them.", "values": {"host_band_gap_eV": 2.3, "stable_charges": [2, 1, 0], "further_charges_may_be_stable": true, "transition_levels": [{"charges": "+2/+1", "above_valence_band_eV": 0.57, "below_conduction_band_eV": 1.73}, {"charges": "+1/0", "above_valence_band_eV": 1.54, "below_conduction_band_eV": 0.77}]}, "structure": {"cell": {"a": 4.075, "c": 9.011}, "sites": [["La", "1a", 0, 0, 0], ["La", "1b", 0.5, 0.5, 0.2725], ["Cu", "2c", 0.5, 0, 0.6798], ["O", "2c", 0.5, 0, 0.1371], ["Te", "1a", 0, 0, 0.488], ["S", "1b", 0.5, 0.5, 0.8194]], "relaxed_in": "r²SCAN", "starting_structure": "a calculated one from the Open Quantum Materials Database"}, "ground_state": {"method": "r²SCAN", "program": "our DFT code", "energy_above_hull_meV_per_atom": 25, "magnetic_order": "none"}, "notes_on_the_results": {"notes": ["VASP then ran HSE06 on three of the defect's structures and on the perfect cell, with the atoms held. Those are the states that were stable in r²SCAN or might become so, and the hybrid hasn't tested any other charge. The valence-band top is the perfect cell's highest level, moved by r²SCAN's step from its k-point to the true top, and the gap of 2.3 eV is HSE06's by our DFT code. These values leave out spin–orbit coupling, which narrows the ground state's gap by 0.13 eV.", "As the Fermi level rises through the gap, the defect's charge goes from +2 to +1, then 0. (+2/+1) lies 0.57 eV above the valence-band top and 1.73 eV below the conduction-band bottom. (+1/0) lies 1.54 eV above the valence-band top and 0.77 eV below the conduction-band bottom. No negative state was found to be stable in the gap.", "Counting from the valence-band top, the study from r²SCAN's energies, in the same gap, has (+2/+1) at 0.66 eV; (+1/0) at 1.60 eV.", "At a charge of +2, its 4 nearest La (at first 2.38 Å away) move about 0.25 Å outwards, and its 4 nearest O (at first 2.88 Å away) move about 0.15 Å inwards. At a charge of +1, with one unpaired electron and 85% of the atoms' spin on four La, its 4 nearest La (at first 2.38 Å away) move about 0.15 Å outwards, and its 4 nearest O (at first 2.88 Å away) move about 0.1 Å inwards. At a charge of 0, its 4 nearest La (at first 2.38 Å away) move about 0.1 Å outwards, and its 4 nearest O (at first 2.88 Å away) move about 0.05 Å inwards.", "Much of the conduction-band bottom lies on La, whose 4f levels r²SCAN misplaces, so the defect's levels are less sure than usual. No run was made at a negative charge, since the search stops where PBEsol shows no level of the defect's own for more electrons, so such a state isn't ruled out."]}, "run_times": {"this_property": ["Our DFT code, r²SCAN single point (8 atoms, 64 k-points): 10 s on 4 vCPUs (AMD EPYC).", "Our DFT code, HSE06 single point with band energies (8 atoms, 64 k-points, bands at 1 k-point): 45 s on 16 vCPUs (AMD EPYC).", "Our DFT code, r²SCAN single point with band energies (8 atoms, 128 k-points, bands at 4 k-points): 12 s on 4 vCPUs (AMD EPYC).", "Our DFT code, r²SCAN DFPT Γ-point phonons, permittivity and Born charges with their ground state (8 atoms, 100 k-points, 324-point k-mesh for the density and further k-points of its own for the field's response): 37 s on 16 vCPUs (AMD EPYC).", "pydefect, finite-size charge corrections, 7 runs: 2 to 3 s each on 4 vCPUs, summing to 17 s.", "Its runs, timed or not, include those on the perfect crystal, and the semilocal search for the defect's structures."]}}